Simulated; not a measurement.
{"formula": "HfNiPt6", "space_group": "P4/mmm", "property": "magnetic ground state among collinear orders", "method": {"name": "r²SCAN", "program": "dft", "known_error": "On metals of V to Ni other than oxides and halides in our tests, it told rightly whether a magnet has a net moment or is an antiferromagnet in 82 of 96, made strong magnets' net moments 14% too large on average, and gave moments to 13 of 22 that have no magnetic order. Its competing phases and elements may have used any of our builds. Put on one zero, their energies agreed within 0.13 meV per atom in nine of ten, but about one magnetic run in fifty ended in another state."}, "notes": ["The moments are spins alone, and a site's is that within a sphere whose radius is about 0.4 of its atom's shortest bond.", "The values with spin–orbit coupling rest on a further run, with no atom moved and the spins started along c. All the others leave it out.", "Plain r²SCAN's moments in the antiferromagnetic metals that we tested were about right where the measured ones are large, but 1 to 2 μB too high where those are about 2 μB or less. Plain r²SCAN also gives moments, small or large, to many metals that have no magnetic order."], "caution": "Some of these results are doubtful; see the notes after them.", "values": {"magnetic_order": "antiferromagnetic", "kind_of_order_is_decided_in_this_method": true, "net_moment_μB_per_formula_unit": 0.0, "site_moments_μB": {"Ni": [1.14, -1.14]}, "with_spin_orbit": {"sizes_of_spin_moments_μB": {"Ni": 1.09}}, "without_it_on_the_same_k_points": {"sizes_of_spin_moments_μB": {"Ni": 1.16}}, "list_of_orders": [{"order": "spins opposed in all of the Ni–Ni pairs at 3.91 Å and half at 5.59 Å", "energy_meV_per_magnetic_atom": -57}, {"order": "the ground state's order (spins opposed in none of the Ni–Ni pairs at 3.91 Å and all at 5.59 Å)", "energy_meV_per_magnetic_atom": -53}, {"order": "spins opposed in none of the Ni–Ni pairs at 3.91 Å and half at 5.59 Å", "energy_meV_per_magnetic_atom": -48}, {"order": "spins opposed in all of the Ni–Ni pairs at 3.91 Å and all at 5.59 Å", "energy_meV_per_magnetic_atom": -46}, {"order": "parallel spins", "energy_meV_per_magnetic_atom": 0}]}, "structure": {"cell": {"a": 5.575, "c": 3.93}, "sites": [["Hf", "1a", 0, 0, 0], ["Ni", "1c", 0.5, 0.5, 0], ["Pt", "2f", 0, 0.5, 0], ["Pt", "4k", 0.2535, 0.2535, 0.5]], "relaxed_in": "r²SCAN", "starting_structure": "a calculated one from the Alexandria database"}, "ground_state": {"method": "r²SCAN", "program": "dft", "energy_above_hull_meV_per_atom": 16}, "notes_on_the_results": {"notes": ["By their coarse meshes of k-points, the list's energies can be several meV off.", "Spins are parallel out to 3.93 Å, and opposed in all of the Ni–Ni pairs at 5.57 Å and in all at 6.82 Å. The spins form alternating (110) layers, 3.9 Å apart.", "This is the lowest state found from seven collinear starts. The list's distances and energies, per Ni, are from rougher runs with fewer k-points, on the structure relaxed from parallel spins. With the two compared states relaxed and with the full k-points, this state lies 68 meV per Ni below parallel spins. The order that is lowest in the list ends 15.7 meV per Ni above this one. The list leaves out further states, from −18.5 up.", "By our own fit to the orders' energies, the couplings compete. So a non-collinear order, which this search leaves out, may be lower."]}}